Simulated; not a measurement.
{"formula": "LaInO3", "space_group": "Pnma", "property": "barrier to an ion's migration", "of": {"ion": "O", "charge": -2, "mechanism": "vacancy", "path": "the easiest"}, "method": {"name": "HSE06 in a supercell, on paths from nudged elastic bands in the learned potential PET-OMat", "program": "The DFT code, with UPET 0.3.1 and ASE 3.30 for the paths", "known_error": "In our tests on 21 barriers of charged defects in insulators, nearly all of them vacancies, HSE06 missed the measured one by 0.16 eV on average and was too low in 17, where r²SCAN missed by 0.13 eV."}, "notes": ["The barrier is the least energy, above the lowest form of one isolated vacancy, at which the hops that were found join into an endless path. The energy to make the vacancy, its binding to other defects, and zero-point motion are left out.", "The potential's own values come from structures that the learned potential PET-OMat relaxed and DFT didn't. The potential was trained on PBE, and has no notion of charge.", "HSE06 samples the supercell's whole zone with one special k-point.", "Within one search, any second potential only recalculates the energies, with no atom moved, and its figures aren't given here.", "An element's sites are numbered in the order in which the structure lists them.", "The search follows a limited number of forms and hops, and can miss a lower path.", "Fixed settings of the search for hops, unless a run says otherwise: BFGS relaxes the defect's forms to 0.015 eV/Å or for 150 steps, whichever comes first. A band starts with 5 to 9 images between its ends, and has springs of 1 eV/Å² and the improved tangent. FIRE moves it to 0.3 eV/Å or for 25 steps, and then, with its top image climbing and looser limits for the others, to 0.04 eV/Å or for 80 steps. A band that passes a resting place is split there. A top image that hasn't settled is then moved on its own, by BFGS. A hop is given up if its ends relax to other places, if over 0.12 eV/Å is left on its top image, or if an atom jumps over 2.2 Å between images. In a larger cell BFGS relaxes each form and saddle to 0.01 eV/Å or for 110 steps, with a saddle kept from moving along its band. Any band still running 120 minutes into the search is stopped, and so is any relaxation at 180 minutes.", "Fixed settings of DFT's correction of a hop: it takes up to 10 quasi-Newton steps, which start from the potential's force constants and move no atom over 0.2 Å. They end once the next is predicted to change the energy by under 0.02 eV, or 0.06 after the last that is allowed, and that change is added. A saddle whose first forces reach 0.15 eV/Å (rms) is also tested by a step off it, if any step is left. HSE06 takes its own such steps after the semilocal functional's, from that one's geometry and force constants wherever it has settled the cell.", "The remaining notes are on the crystal's structure and ground state.", "The gap in r²SCAN is typically 20 to 30% too narrow, by our tests."], "caution": "Some of these results are doubtful; see the notes after them.", "structure": {"cell": {"a": 5.949, "b": 8.252, "c": 5.734}, "sites": [["La", "4c", 0.0533, 0.25, 0.4845], ["In", "4a", 0, 0, 0], ["O", "4c", 0.4552, 0.25, 0.6129], ["O", "8d", 0.1984, 0.5598, 0.6961]], "relaxed_in": "r²SCAN", "starting_structure": "a measured one from the Crystallography Open Database"}, "values": {"barrier_eV": 0.47, "path_crosses_the_crystal": "in the bc plane", "hops_calculated_in_DFT": [{"between": "O1 and O2", "length_Å": 3.0, "saddle_above_the_lowest_form_eV": 0.45}, {"between": "O1 and O2", "length_Å": 3.02, "saddle_above_the_lowest_form_eV": 0.47}, {"between": "O2 and O2", "length_Å": 3.09, "saddle_above_the_lowest_form_eV": 0.48}, {"between": "O2 and O2", "length_Å": 3.04, "direction": "in the ac plane", "saddle_above_the_lowest_form_eV": 0.48}], "energy_above_the_lowest_form_eV": {"O1": 0.0, "O2": 0.01}, "neighbours_of_the_moving_ion": {"at_the_limiting_saddle": "1 In at 2.04 Å and 2 La at 2.39 Å", "nearest_other_atom_there": "O at 2.82 Å", "nearest_In_there_had_they_not_moved": "1.84 Å", "nearest_In_when_it_is_on_its_lattice_site": "2 at 2.17 Å"}, "by_the_learned_potential_alone": {"barrier_without_size_correction_eV": 0.63, "energies_along_the_limiting_hop_without_size_correction_eV": [0.02, 0.24, 0.5, 0.56, 0.63, 0.36, 0.0], "limiting_hop_bows_by_Å": 0.4}}, "ground_state": {"method": "r²SCAN", "program": "dft", "energy_above_hull_meV_per_atom": 0, "magnetic_order": "none"}, "notes_on_the_results": {"notes": ["The supercell has 80 atoms and repeats every 11.5 Å, with the crystal's lattice held. The vacancy is made by removing O²⁻, against a uniform background charge, so no polaron goes with it. The lattice is r²SCAN's, and HSE06's own could give another barrier. PET-MAD was tried first, but didn't reach the saddle of a hop that might decide the barrier. The potential has no notion of charge, so its own energies may be those of another charge.", "As the potential relaxes it in this supercell, without DFT, the vacancy is lowest at O2. It is 0.02 eV higher at O1.", "The barrier isn't corrected for the strain between the defect and its periodic copies, which is often worth 0.1 eV. The potential's correction, from a cell of 320 atoms (16.5 Å), wasn't applied, since the potential is too far from HSE06 here. By a sum over point charges, the charge's interaction with its copies makes the barrier too high by about 0.5 eV divided by the static permittivity, which wasn't calculated.", "For comparison, r²SCAN by the DFT code puts the limiting saddle 0.53 eV above the same form of the vacancy, in the same supercell, where HSE06 has 0.46.", "On the vacancy as r²SCAN had relaxed it, HSE06 found forces of 0.10 eV/Å (rms), and took 1 step, which moved atoms by up to 0.05 Å. On the saddle as r²SCAN had relaxed it, HSE06 found forces of 0.07 eV/Å (rms), and took 1 step, which moved atoms by up to 0.15 Å.", "The remaining notes are on the crystal's structure and ground state.", "Only estimates put some other structures of this formula higher, so one may still be lower. They rest partly on a stored DFT result in the DFT code's r²SCAN, and partly on structures that a learned potential relaxed, and DFT didn't."]}, "run_times": {"this_property": ["HSE06 single point, 13 runs: from 58 s (20 atoms, 18 k-points) to 6.5 min (79 atoms, 1 k-point, charged cell) on 16 vCPUs (AMD EPYC), summing to 69 min.", "r²SCAN single point, 15 runs: from 6 s (20 atoms, 18 k-points) to 65 s (79 atoms, 1 k-point, charged cell) on 4 vCPUs (AMD EPYC), summing to 13 min.", "The learned potential PET-MAD, relaxations and nudged elastic bands for a vacancy's hops (79 atoms, at least 7 paths, minima and saddles relaxed again with 319 atoms): 17 min on 16 vCPUs (AMD EPYC).", "The learned potential PET-OMat, relaxations and nudged elastic bands for a vacancy's hops (79 atoms, at least 9 paths, minima and saddles relaxed again with 319 atoms): 6.9 min on 16 vCPUs (AMD EPYC).", "The learned potential PET-OMat, finite-difference Hessian to precondition DFT's steps, 6 runs (79 atoms): 45 to 57 s each on 4 vCPUs (Intel Xeon), summing to 5.0 min.", "Together these used 26 vCPU-hours."]}}